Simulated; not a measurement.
{"formula": "Sc5Co2IrIn2", "space_group": "P4/mbm", "property": "electric field gradients and quadrupole couplings", "method": {"name": "r²SCAN", "program": "dft", "known_error": "These runs use the DFT code's usual PAW data, as the ground state did."}, "notes": ["The gradients are for atoms at rest. Vzz is the tensor's principal value of largest size. A coupling is the size of eQVzz/h, for the isotope's tabulated quadrupole moment Q (Stone, IAEA, INDC(NDS)-0833, 2021). A site's number counts its element's sites in the structure's order.", "Spin–orbit coupling is left out, which can move the gradients at and beside Ir and In. In our tests it moved some heavy elements' by next to nothing, and Bi's in Bi₂Se₃ by over half.", "The gradients are those of the magnetic state, whose order, uneven filling of the orbitals or slight distortion can give a site a gradient or an asymmetry that the structure's symmetry forbids. Where it makes a site's atoms differ, the largest is given. An NQR line leaves out the hyperfine field of that order, which would split it.", "The remaining notes are on the crystal's structure and ground state.", "r²SCAN puts the magnetic metals Cr, Fe and Co too low in energy beside many of their compounds, so one that has been made can seem unstable, most of all where that element is among its competing phases.", "r²SCAN can give a metal moments that are too large, or that the real one lacks, and can choose the wrong order."], "caution": "Some of these results are doubtful; see the notes after them.", "structure": {"cell": {"a": 10.878, "c": 3.182}, "sites": [["Sc", "2c", 0, 0.5, 0.5], ["Sc", "8j", 0.0684, 0.1987, 0.5], ["Co", "4g", 0.3672, 0.8672, 0], ["Ir", "2a", 0, 0, 0], ["In", "4g", 0.1745, 0.6745, 0]], "relaxed_in": "r²SCAN", "starting_structure": "a calculated one from the Alexandria database"}, "values": {"sites": {"Sc1": {"Vzz_1e21_V_per_m2": 4.57, "asymmetry": 0.22, "isotope": "45Sc", "quadrupole_coupling_size_MHz": 24.3, "highest_NQR_line_MHz": 5.19}, "Sc2": {"Vzz_1e21_V_per_m2": 4.66, "asymmetry": 0.58, "isotope": "45Sc", "quadrupole_coupling_size_MHz": 24.8, "highest_NQR_line_MHz": 5.12}, "Co": {"Vzz_1e21_V_per_m2": 5.14, "asymmetry": 0.92, "isotope": "59Co", "quadrupole_coupling_size_MHz": 52.2, "highest_NQR_line_MHz": 10.2}, "Ir": {"Vzz_1e21_V_per_m2": -12.5, "asymmetry": 0.03, "Vzz_axis": "along c", "isotope": "191Ir", "quadrupole_coupling_size_MHz": 247, "highest_NQR_line_MHz": 124}, "In": {"Vzz_1e21_V_per_m2": -6.64, "asymmetry": 0.45, "isotope": "115In", "quadrupole_coupling_size_MHz": 124, "highest_NQR_line_MHz": 20.3}}}, "ground_state": {"method": "r²SCAN", "program": "dft", "energy_above_hull_meV_per_atom": 136, "magnetic_order": "antiferromagnetic"}, "notes_on_the_results": {"notes": ["By Löwdin's projections in the DFT code, Ir's d orbitals hold 8.22 electrons, and dxy + dx²−y² − (dxz + dyz)/2 − dz² is +0.15, with z along the axis of Vzz. These counts move charge from anions to cations, so they compare only between sites with like neighbours, and to about 0.03 electron. A positive imbalance makes Vzz more positive, but uneven p orbitals, which aren't counted, often outweigh it.", "The gradient at Ir is less sure than the known error says.", "At Sc1, Sc2, Co and In, a coarser mesh of k-points may change the gradient by up to a quarter, or by 0.04 × 10²¹ V/m² where it is small.", "Where the asymmetry is near 1, Vzz's sign and axis say little."]}, "run_times": {"this_property": ["r²SCAN single point with electric field gradients (20 atoms, 500 k-points, spin-polarised): 7.2 min on 16 vCPUs (Intel Xeon).", "r²SCAN single point with electric field gradients on a coarser k-mesh as a check (20 atoms, 256 k-points, spin-polarised): 3.9 min on 16 vCPUs (Intel Xeon).", "r²SCAN single point (20 atoms, 256 k-points, spin-polarised): 4.8 min on 16 vCPUs (Intel Xeon).", "Together these used 4.2 vCPU-hours."]}}